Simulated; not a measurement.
{"series": "Core levels after a step on hydroxylated α-Al₂O₃(0001), with 15.3 bridging OH per nm²: first AlL₃ binds at O–H and loses L as HL; and in this step H₂O replaces the grafted group's L with OH, releasing HL", "what_changes": "the ligand L", "about": "These values are gathered from the members' own records, and the series may have further members that aren't given here. A pair of members is compared in the methods that have both. The methods disagree on it if two put it in opposite orders, each by more than any stated margin, and it's otherwise too close to tell if one is within that margin. Signs are counted likewise. A percentage is null where the mean size is within the margin. Agreement between methods doesn't show that they're right.", "quantities": [{"quantity": "Al 2p3/2 binding energy from the clean face's vacuum level, in eV", "methods_and_checks": ["Plane-wave PAW DFT in VASP 6.6.1, as the difference of total energies with and without a core hole, corrected on a surface for the hole's periodic images. Each functional takes the same structure, which r²SCAN+rVV10 in our DFT code relaxed, mostly from a learned potential's proposal. Each element's binding energies are tied to one measured line, so the functionals' agreement on their size shows little, and it's their changes between members that test them. The runs have a frozen core, and on our test molecules r²SCAN's 2p shifts of Al, Si, P and S were on average 6 to 7% larger than all-electron PySCF's, by up to 0.6 eV, and some metals' were off by as large a share or more. A small shift whose initial- and final-state parts nearly cancel can be off by a larger one. A member with unlike atoms of an element gives the sort that its note names. Unless the quantity names an element, that atom can be of another element from one member to the next, as the one that binds comes first. Outside metals each face has its own zero, its vacuum level, so a change of binding energy between faces includes that of their potentials, and spectra wouldn't show it as it stands. Members can differ in their site and coverage, and their own records have the known errors."], "members": [{"member": "Br", "note": "2p3/2 of Al in AlBrHO, bonded to O and Br, and to 3 O of the surface; its own record has a doubt; its sort is unchecked against measurements", "r²SCAN": 78.27, "HSE06": 78.21, "PBEsol": 78.05}, {"member": "Cl", "note": "2p3/2 of Al in AlClHO, bonded to O and Cl, and to 3 O of the surface; its sort is unchecked against measurements", "r²SCAN": 78.22, "HSE06": 78.16, "PBEsol": 78.0}, {"member": "Et", "note": "2p3/2 of Al in C2H6AlO, bonded to O and C, and to 2 O of the surface; its sort is unchecked against measurements", "r²SCAN": 77.53, "HSE06": 77.46, "PBEsol": 77.39}, {"member": "Me", "note": "2p3/2 of Al in CH4AlO, bonded to O and C, and to 2 O of the surface; its sort is unchecked against measurements", "r²SCAN": 77.33, "HSE06": 77.26, "PBEsol": 77.18}], "agreement": {"margin": 0.1, "all methods": {"on_each_member's_sign": {"agree": 4, "disagree": 0}, "on_each_pair's_order": {"agree": 5, "disagree": 0, "too_close_to_tell": 1}}, "HSE06 against r²SCAN": {"on_each_member's_sign": {"agree": 4, "disagree": 0}, "on_each_pair's_order": {"agree": 5, "disagree": 0, "too_close_to_tell": 1}, "mean_difference": -0.065, "mean_absolute_difference_as_percent_of_the_mean_size": 0.1, "mean_absolute_difference_in_changes_between_members_as_percent_of_their_mean_size": 1.1}, "PBEsol against r²SCAN": {"on_each_member's_sign": {"agree": 4, "disagree": 0}, "on_each_pair's_order": {"agree": 5, "disagree": 0, "too_close_to_tell": 1}, "mean_difference": -0.182, "mean_absolute_difference_as_percent_of_the_mean_size": 0.2, "mean_absolute_difference_in_changes_between_members_as_percent_of_their_mean_size": 8.8}}}, {"quantity": "O 1s binding energy from the clean face's vacuum level, in eV", "methods_and_checks": ["Plane-wave PAW DFT in VASP 6.6.1, as the difference of total energies with and without a core hole, corrected on a surface for the hole's periodic images. Each functional takes the same structure, which r²SCAN+rVV10 in our DFT code relaxed, mostly from a learned potential's proposal. Each element's binding energies are tied to one measured line, so the functionals' agreement on their size shows little, and it's their changes between members that test them. The runs have a frozen core, and on our test molecules r²SCAN's 2p shifts of Al, Si, P and S were on average 6 to 7% larger than all-electron PySCF's, by up to 0.6 eV, and some metals' were off by as large a share or more. A small shift whose initial- and final-state parts nearly cancel can be off by a larger one. A member with unlike atoms of an element gives the sort that its note names. Unless the quantity names an element, that atom can be of another element from one member to the next, as the one that binds comes first. Outside metals each face has its own zero, its vacuum level, so a change of binding energy between faces includes that of their potentials, and spectra wouldn't show it as it stands. Members can differ in their site and coverage, and their own records have the known errors."], "members": [{"member": "Br", "note": "1s of O in AlBrHO, bonded to H and Al; its own record has a doubt; its sort is unchecked against measurements", "r²SCAN": 535.2, "HSE06": 535.12, "PBEsol": 535.27}, {"member": "Cl", "note": "1s of O in AlClHO, bonded to H and Al; its sort is unchecked against measurements", "r²SCAN": 535.25, "HSE06": 535.17, "PBEsol": 535.32}, {"member": "Et", "note": "1s of O in C2H6AlO, bonded to H and Al; its sort is unchecked against measurements", "r²SCAN": 535.89, "HSE06": 535.81, "PBEsol": 535.92}, {"member": "Me", "note": "1s of O in CH4AlO, bonded to H and Al; its sort is unchecked against measurements", "r²SCAN": 535.26, "HSE06": 535.17, "PBEsol": 535.3}], "agreement": {"margin": 0.1, "all methods": {"on_each_member's_sign": {"agree": 4, "disagree": 0}, "on_each_pair's_order": {"agree": 3, "disagree": 0, "too_close_to_tell": 3}}, "HSE06 against r²SCAN": {"on_each_member's_sign": {"agree": 4, "disagree": 0}, "on_each_pair's_order": {"agree": 3, "disagree": 0, "too_close_to_tell": 3}, "mean_difference": -0.0825, "mean_absolute_difference_as_percent_of_the_mean_size": 0.0, "mean_absolute_difference_in_changes_between_members_as_percent_of_their_mean_size": 1.4}, "PBEsol against r²SCAN": {"on_each_member's_sign": {"agree": 4, "disagree": 0}, "on_each_pair's_order": {"agree": 3, "disagree": 0, "too_close_to_tell": 3}, "mean_difference": 0.0525, "mean_absolute_difference_as_percent_of_the_mean_size": 0.0, "mean_absolute_difference_in_changes_between_members_as_percent_of_their_mean_size": 7.2}}}, {"quantity": "shift from the substrate's own line, of a surface atom that the species has changed, in eV", "methods_and_checks": ["Plane-wave PAW DFT in VASP 6.6.1, as the difference of total energies with and without a core hole, corrected on a surface for the hole's periodic images. Each functional takes the same structure, which r²SCAN+rVV10 in our DFT code relaxed, mostly from a learned potential's proposal. Each element's binding energies are tied to one measured line, so the functionals' agreement on their size shows little, and it's their changes between members that test them. The runs have a frozen core, and on our test molecules r²SCAN's 2p shifts of Al, Si, P and S were on average 6 to 7% larger than all-electron PySCF's, by up to 0.6 eV, and some metals' were off by as large a share or more. A small shift whose initial- and final-state parts nearly cancel can be off by a larger one. A member with unlike atoms of an element gives the sort that its note names. Unless the quantity names an element, that atom can be of another element from one member to the next, as the one that binds comes first. Outside metals each face has its own zero, its vacuum level, so a change of binding energy between faces includes that of their potentials, and spectra wouldn't show it as it stands. Members can differ in their site and coverage, and their own records have the known errors."], "members": [{"member": "Br", "note": "1s of surface O bonded to 2 Al, and to Al of the species; its own record has a doubt; its sort is unchecked against measurements", "r²SCAN": -0.19, "HSE06": -0.19, "PBEsol": -0.19}, {"member": "Cl", "note": "1s of surface O bonded to 2 Al, and to Al of the species; its sort is unchecked against measurements", "r²SCAN": -0.19, "HSE06": -0.2, "PBEsol": -0.19}, {"member": "Et", "note": "1s of surface O bonded to 2 Al, and to Al of the species; its sort is unchecked against measurements", "r²SCAN": -0.09, "HSE06": -0.09, "PBEsol": -0.1}, {"member": "Me", "note": "1s of surface O bonded to 2 Al, and to Al of the species; its sort is unchecked against measurements", "r²SCAN": -0.36, "HSE06": -0.35, "PBEsol": -0.35}], "agreement": {"margin": 0.1, "all methods": {"on_each_member's_sign": {"agree": 3, "disagree": 0, "too_close_to_tell": 1}, "on_each_pair's_order": {"agree": 3, "disagree": 0, "too_close_to_tell": 3}}, "HSE06 against r²SCAN": {"on_each_member's_sign": {"agree": 3, "disagree": 0, "too_close_to_tell": 1}, "on_each_pair's_order": {"agree": 3, "disagree": 0, "too_close_to_tell": 3}, "mean_difference": 0.0, "mean_absolute_difference_as_percent_of_the_mean_size": 2.4, "mean_absolute_difference_in_changes_between_members_as_percent_of_their_mean_size": 7.4}, "PBEsol against r²SCAN": {"on_each_member's_sign": {"agree": 3, "disagree": 0, "too_close_to_tell": 1}, "on_each_pair's_order": {"agree": 3, "disagree": 0, "too_close_to_tell": 3}, "mean_difference": 0.0, "mean_absolute_difference_as_percent_of_the_mean_size": 2.4, "mean_absolute_difference_in_changes_between_members_as_percent_of_their_mean_size": 7.4}}}, {"quantity": "C 1s binding energy from the clean face's vacuum level, in eV", "methods_and_checks": ["Plane-wave PAW DFT in VASP 6.6.1, as the difference of total energies with and without a core hole, corrected on a surface for the hole's periodic images. Each functional takes the same structure, which r²SCAN+rVV10 in our DFT code relaxed, mostly from a learned potential's proposal. Each element's binding energies are tied to one measured line, so the functionals' agreement on their size shows little, and it's their changes between members that test them. The runs have a frozen core, and on our test molecules r²SCAN's 2p shifts of Al, Si, P and S were on average 6 to 7% larger than all-electron PySCF's, by up to 0.6 eV, and some metals' were off by as large a share or more. A small shift whose initial- and final-state parts nearly cancel can be off by a larger one. A member with unlike atoms of an element gives the sort that its note names. Unless the quantity names an element, that atom can be of another element from one member to the next, as the one that binds comes first. Outside metals each face has its own zero, its vacuum level, so a change of binding energy between faces includes that of their potentials, and spectra wouldn't show it as it stands. Members can differ in their site and coverage, and their own records have the known errors."], "members": [{"member": "Et", "note": "1s of C in C2H6AlO, bonded to 2 H, C and Al; its sort is unchecked against measurements", "r²SCAN": 287.86, "HSE06": 287.91, "PBEsol": 287.99}, {"member": "Me", "note": "1s of C in CH4AlO, bonded to 3 H and Al; its sort is unchecked against measurements", "r²SCAN": 287.34, "HSE06": 287.37, "PBEsol": 287.43}], "agreement": {"margin": 0.1, "all methods": {"on_each_member's_sign": {"agree": 2, "disagree": 0}, "on_each_pair's_order": {"agree": 1, "disagree": 0}}, "HSE06 against r²SCAN": {"on_each_member's_sign": {"agree": 2, "disagree": 0}, "on_each_pair's_order": {"agree": 1, "disagree": 0}, "mean_difference": 0.04, "mean_absolute_difference_as_percent_of_the_mean_size": 0.0, "mean_absolute_difference_in_changes_between_members_as_percent_of_their_mean_size": 3.8}, "PBEsol against r²SCAN": {"on_each_member's_sign": {"agree": 2, "disagree": 0}, "on_each_pair's_order": {"agree": 1, "disagree": 0}, "mean_difference": 0.11, "mean_absolute_difference_as_percent_of_the_mean_size": 0.0, "mean_absolute_difference_in_changes_between_members_as_percent_of_their_mean_size": 7.7}}}]}